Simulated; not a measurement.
{"formula": "Sr2In5Ga3", "space_group": "P-4m2", "property": "optical response and colour of a metal", "method": {"name": "r²SCAN", "program": "dft", "known_error": "In our tests on 21 metals, its reflectance near 633 nm missed the measured one by 4 percentage points in the median, but by 19 to 28 in copper, TiN and AuAl₂, and in an earlier test by 38 in VN."}, "notes": ["The spectrum is that of independent particles, without local fields or spin–orbit coupling. The free electrons' damping isn't calculated, but taken as 0.1 eV. The transitions between bands are smeared by 0.1 eV, and their lifetimes, which would smooth peaks and dips, are left out.", "A reflectance is a flat surface's at normal incidence, and the colour is that of its mirror reflection in daylight. They and ε are means over polarisations. The film is free-standing and has that mean ε, and the sunlight is AM1.5G. The sphere is far smaller than the wavelength, and a value for a range is a mean over photon energy. The dip is the lowest clear local minimum from 390 to 750 nm, and its place is only rough.", "The lowest plasmon is taken as the first energy at which ε₁ rises through zero with an ε₂ under 2, or under 5 if that zero is sharp. The strongest peak of energy loss can lie far higher. Over 8 eV ε₁ often grazes zero, so the plasmon can be many eV wide, and another zero could have counted. Its energy hasn't been tested against measurement."], "values": {"unscreened_plasma_energy_of_free_electrons_eV": 3.76, "least_unscreened_plasma_energy_over_polarisations_eV": 2.04, "polarisation_of_plasmon_and_onset": "across c", "lowest_plasmon_eV": 11.51, "interband_onset_eV": null, "reflectance_percent": {"450 nm": 64, "550 nm": 59, "633 nm": 60, "650 nm": 60}, "permittivity_at_633_nm": {"ε1": -1.8, "ε2": 27}, "dip_in_reflectance": {"wavelength_nm": 560, "reflectance_percent": 59}, "interband_ε2": {"0.5 eV": 62, "0.75 eV": 31, "1 eV": 26, "1.25 eV": 26, "1.5 eV": 32, "2 eV": 26, "3 eV": 18, "5 eV": 3.8}, "plasmonic_quality_−ε1/ε2_at_633_nm": 0.07, "colour_CIELAB": {"L*": 82, "a*": 1, "b*": -4, "C*": 5}, "sunlight_absorbed_by_an_opaque_piece_percent": 36, "daylight_through_a_10_nm_film_percent": 16, "width_of_hyperbolic_range_eV": 0.0, "absorption_of_a_small_sphere_in_water_um2_per_um3": {"400 to 700 nm": 10, "700 to 1350 nm": 4.4}, "mean_interband_ε2_from_800_to_2500_nm": 31}, "structure": {"cell": {"a": 4.75, "c": 11.53}, "sites": [["Sr", "2g", 0, 0.5, 0.2678], ["In", "1a", 0, 0, 0], ["In", "1b", 0.5, 0.5, 0], ["In", "1c", 0.5, 0.5, 0.5], ["In", "2g", 0, 0.5, 0.8489], ["Ga", "1d", 0, 0, 0.5], ["Ga", "2g", 0, 0.5, 0.6197]], "relaxed_in": "r²SCAN", "starting_structure": "a calculated one from the Alexandria database"}, "ground_state": {"method": "r²SCAN", "program": "dft", "energy_above_hull_meV_per_atom": 24, "magnetic_order": "none"}, "notes_on_the_results": {"notes": ["The free electrons' plasma energy is 3.76 eV (4.4 across c and 2.0 along c). The plasmon is given for light polarised across c, where the crystal conducts best. With the transitions between bands, the lowest plasmon lies at 11.51 eV, where that polarisation's ε₁ rises through zero and ε₂, with the free electrons' part, is 0.16.", "For light polarised across c, the ε₂ of the transitions between bands is already over 1 at 0.3 eV, the lowest energy that is looked at, so no onset is given. A clear window, in which it stays under 1 just above the plasmon, is looked for only where the plasmon lies under 5 eV.", "At 633 nm, by axis, ε is −3.8 + 24i across c and 2.3 + 33i along c.", "The absorption of a small sphere of it in water has no strong, clear peak between 0.5 and 5 eV, but rises to 110 μm² per μm³ by 5 eV. The sphere's plasmon needs ε₁ near −3.5 and a small ε₂.", "From 0.3 eV, the lowest energy that is looked at, to 2.32 eV, ε₁ is negative for one polarisation and positive for another. But to count as hyperbolic it has to be larger in size than ε₂ in both, and no such range is 0.05 eV wide. Within that stretch it comes nearest at 0.91 eV, where ε is −24 + 29i across c and 19 + 23i along c."]}, "run_times": {"this_property": ["r²SCAN single point with independent-particle optics (10 atoms, 256 k-points, 128-point k-mesh for the optics, 145 bands, k·p interpolation between the k-points): 3.8 min on 4 vCPUs (AMD EPYC)."]}}